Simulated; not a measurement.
{"formula": "CsN3", "space_group": "I4/mcm", "property": "infrared spectrum", "method": {"name": "r²SCAN, from the harmonic vibrations at Γ and the Born charges", "program": "dft", "known_error": "In our tests of r²SCAN on 200 measured infrared and Raman lines of 41 crystals, half of the frequencies were within 1.6% and nine in ten within 7%, soft ones worst, but no intensity was compared with a measurement."}, "notes": ["Only a few kinds of bond are examined in naming a mode's motion, so it may also stretch others.", "The lines are at their harmonic, transverse frequencies. Stability away from Γ wasn't calculated. Intensities are areas, averaged over directions and for a mole of the formula as it's written. A relative one has the largest as 100, and is null where symmetry forbids the line. Brackets give the direction of the field that is absorbed. Only the main shares of the kinetic energy are given.", "The remaining notes are on the crystal's structure and ground state.", "r²SCAN makes azides too stable beside N₂. So an azide can seem stable though the real one would release energy by giving off N₂.", "The gap in r²SCAN is typically 20 to 30% too narrow, by our tests."], "values": {"infrared_active_lines": 6, "strongest_line_cm-1": 2091, "its_intensity_km_per_mol": 2080, "total_intensity_km_per_mol": 2263, "highest_polar_longitudinal_frequency_cm-1": 2143, "lines": [{"frequency_cm-1": 46, "symmetry": "Eg", "relative_intensity": null, "raman_active": true, "kinetic_energy": "Cs 89%"}, {"frequency_cm-1": 70, "symmetry": "A2g", "relative_intensity": null, "raman_active": false, "kinetic_energy": "Cs 96%"}, {"frequency_cm-1": 90, "symmetry": "Eu (⊥ c)", "relative_intensity": 3, "raman_active": false, "kinetic_energy": "N 84%, Cs 16%", "motion": "shifts N₃ groups"}, {"frequency_cm-1": 93, "symmetry": "B1u", "relative_intensity": null, "raman_active": false, "kinetic_energy": "N 100%", "motion": "shifts N₃ groups"}, {"frequency_cm-1": 103, "symmetry": "A2u (∥ c)", "relative_intensity": 3, "raman_active": false, "kinetic_energy": "N 76%, Cs 24%", "motion": "shifts N₃ groups"}, {"frequency_cm-1": 112, "symmetry": "Eg", "relative_intensity": null, "raman_active": true, "kinetic_energy": "N 89%", "motion": "turns N₃ groups"}, {"frequency_cm-1": 124, "symmetry": "Eu (⊥ c)", "relative_intensity": 2, "raman_active": false, "kinetic_energy": "N 92%", "motion": "shifts N₃ groups"}, {"frequency_cm-1": 145, "symmetry": "B1g", "relative_intensity": null, "raman_active": true, "kinetic_energy": "N 100%", "motion": "turns N₃ groups"}, {"frequency_cm-1": 156, "symmetry": "A2g", "relative_intensity": null, "raman_active": false, "kinetic_energy": "N 96%", "motion": "turns N₃ groups"}, {"frequency_cm-1": 657, "symmetry": "A2u (∥ c)", "relative_intensity": 0, "raman_active": false, "kinetic_energy": "N 100%", "motion": "bends N₃ groups"}, {"frequency_cm-1": 658, "symmetry": "Eu (⊥ c)", "relative_intensity": 0, "raman_active": false, "kinetic_energy": "N 100%", "motion": "bends N₃ groups"}, {"frequency_cm-1": 659, "symmetry": "B1u", "relative_intensity": null, "raman_active": false, "kinetic_energy": "N 100%", "motion": "bends N₃ groups"}, {"frequency_cm-1": 1357, "symmetry": "B2g", "relative_intensity": null, "raman_active": true, "kinetic_energy": "N 100%", "motion": "stretches N–N symmetrically"}, {"frequency_cm-1": 1358, "symmetry": "A1g", "relative_intensity": null, "raman_active": true, "kinetic_energy": "N 100%", "motion": "stretches N–N symmetrically"}, {"frequency_cm-1": 2091, "symmetry": "Eu (⊥ c)", "relative_intensity": 100, "raman_active": false, "kinetic_energy": "N 100%", "motion": "stretches N–N antisymmetrically"}]}, "structure": {"cell": {"a": 6.573, "c": 8.089}, "sites": [["Cs", "4a", 0, 0, 0.25], ["N", "4d", 0, 0.5, 0], ["N", "8h", 0.1267, 0.6267, 0]], "relaxed_in": "r²SCAN", "starting_structure": "a measured one from the Crystallography Open Database"}, "ground_state": {"method": "r²SCAN", "program": "dft", "energy_above_hull_meV_per_atom": 0, "magnetic_order": "none"}, "notes_on_the_results": {"notes": ["By symmetry, the optical modes are A1g + B1g + B2g + 2Eg, seen in Raman spectra alone; 2A2u + 4Eu, seen in infrared spectra alone; and 2A2g + 2B1u, seen in neither.", "The Born charges, as means over directions and each element's atoms, are 1.32 for Cs and −0.44 for N. A line's dipole needn't follow from the mean Born charges, since their principal values run from −2.60 to 4.10 for N."]}, "run_times": {"this_property": ["r²SCAN DFPT Γ-point phonons, permittivity and Born charges with their ground state (8 atoms, 75 k-points, further k-points of its own for the field's response): 9 s on 16 vCPUs (AMD EPYC)."]}}